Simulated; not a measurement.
{"formula": "FeNb2O6", "space_group": "Pbcn", "property": "surface energy and band edges", "of": {"face": "(0 1 0)", "termination": "2 O, with 4 O at 0.11 Å beneath it as cut"}, "method": {"name": "r²SCAN+U (U = 2.5 eV on Fe) on a slab", "program": "dft"}, "notes": ["Those differ slightly, which adds to the error of any difference between the runs, and can by itself fail a check.", "The cut breaks 11.1 Nb–O (2.08 to 2.32 Å) and 5.5 Fe–O (2.14 Å) bonds per nm², for the two new faces together.", "In the slab, the orbitals that have a U started from the crystal's own filling. The free atoms were slightly shaken. The outer ions' other fillings weren't searched, and one may lie lower.", "The slab is bare and stoichiometric. A learned potential (PET-OMat) chose its cut and starting positions, from which r²SCAN+U relaxed it.", "The remaining notes are on the crystal's structure and ground state.", "In our tests on oxides, the gap in r²SCAN with a U missed measured ones by 0.5 eV on average, and was about as often too wide as too narrow.", "r²SCAN+U can choose the wrong magnetic order, or give one to a crystal that really has none."], "caution": "Some of these results are doubtful; see the notes after them.", "structure": {"cell": {"a": 14.284, "b": 5.765, "c": 5.051}, "sites": [["Fe", "4c", 0, 0.168, 0.25], ["Nb", "8d", 0.1607, 0.3171, 0.7453], ["O", "8d", 0.0807, 0.1155, 0.8985], ["O", "8d", 0.0966, 0.3987, 0.4234], ["O", "8d", 0.2444, 0.3736, 0.0724]], "relaxed_in": "r²SCAN+U (U = 2.5 eV on Fe)", "starting_structure": "a measured one from the Crystallography Open Database", "slab": {"atoms": 72, "thickness_A": 11.5, "surface_cell": {"a": 5.05, "b": 14.28, "gamma": 90.0}}}, "values": {"surface_energy_J_per_m2": null, "ionisation_energy_eV": null, "electron_affinity_eV": null}, "ground_state": {"method": "r²SCAN+U", "program": "dft", "energy_above_hull_meV_per_atom": 0, "magnetic_order": "antiferromagnetic", "kind_of_order_is_decided_in_this_method": false}, "notes_on_the_results": {"notes": ["The slab, or the cell that it's set against, may not have kept the crystal's state of spins and orbitals. So its figures are unreliable, and none is given as a value.", "The remaining notes are on the crystal's structure and ground state.", "The magnetic order is undecided, since the lowest states are too close to rank with confidence.", "The gap depends on the order: in r²SCAN+U and on the same k-points, another state, with a net moment of 4.0 μB per formula unit, has a gap that is 0.11 eV narrower."], "on_the_method": {"known_error": "None applies, since it gives no value."}}, "run_times": {"this_property": ["The learned potential PET-OMat, first guess at the structure, which DFT may not use (36 atoms): 11 s on 4 vCPUs (AMD EPYC).", "The learned potential PET-OMat, screening and relaxations of candidate slabs, 4 runs: from 2.5 min (at most 96 atoms, 1 face) to 12 min (at most 200 atoms, 11 faces) on 16 vCPUs (Intel Xeon), summing to 22 min.", "r²SCAN+U relaxation in a fixed cell, 6 runs (spin-polarised): from 1.7 min (36 atoms, 40 k-points, 7 steps) to 13 min (72 atoms, 8 k-points, cell with vacuum, 9 steps) on 16 vCPUs, summing to 30 min.", "r²SCAN+U single point, 6 runs (spin-polarised): from 12 s (36 atoms, 40 k-points) to 40 s (72 atoms, 8 k-points, cell with vacuum) on 16 vCPUs, summing to 2.5 min.", "r²SCAN+U single point with band energies (36 atoms, 18 k-points, bands at 1 k-point, spin-polarised): 11 s on 16 vCPUs (AMD EPYC).", "HSE06 single point with band energies (36 atoms, 18 k-points, bands at 2 k-points, spin-polarised): 2.2 min on 16 vCPUs (AMD EPYC).", "PBEsol+U single point (36 atoms, 9 k-points, spin-polarised): 7 s on 16 vCPUs (Intel Xeon).", "PBEsol+U single point (36 atoms, 9 k-points, spin-polarised): 9 s on 4 vCPUs (AMD EPYC 9R05).", "PBEsol+U search for the lowest filling of the orbitals (36 atoms, 9 k-points, spin-polarised, light settings): 3.8 min on 4 vCPUs (Intel Xeon 6975P-C).", "HSE06 single point with band energies (36 atoms, 18 k-points, bands at 2 k-points, spin-polarised): 10 min on 16 vCPUs (AMD EPYC).", "Together these used 18 vCPU-hours.", "These runs were for 3 cuts of its faces together."]}}